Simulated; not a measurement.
{"formula": "Y2Ru2Ge2C", "space_group": "C2/m", "property": "Bader charges", "method": {"name": "r²SCAN, with Bader's analysis of the density", "program": "our DFT code", "known_error": "In our tests on over 100 crystals, our DFT code's and VASP's mean charges of an element differed by 0.01 e in the median, and by about 0.3 e at most, in perchlorates, where our DFT code's match a calculation with all the electrons."}, "notes": ["A Bader charge is not an oxidation state: in a salt it's usually smaller, and in an alloy it also counts how the atoms share the space.", "Our own script averages the atoms' charges, and gives any maximum of the density on a bond between two like atoms of a non-metal or metalloid to those atoms.", "Electrons between the atoms, as in an electride, count as an atom's unless the density has a maximum there."], "values": {"mean_charges_e": {"Y": 1.73, "Ru": -0.49, "Ge": -0.64, "C": -1.22}, "mean_basin_volumes_Å3": {"Y": 15.3, "Ru": 19.1, "Ge": 20.4, "C": 12.7}}, "structure": {"cell": {"a": 10.987, "b": 4.085, "c": 6.907, "beta": 127.93}, "sites": [["Y", "4i", 0.4389, 0, 0.7067], ["Ru", "4i", 0.1994, 0, 0.0944], ["Ge", "4i", 0.1568, 0, 0.6956], ["C", "2a", 0, 0, 0]], "relaxed_in": "r²SCAN", "starting_structure": "a calculated one from the Alexandria database"}, "ground_state": {"method": "r²SCAN", "program": "our DFT code", "energy_above_hull_meV_per_atom": 0, "magnetic_order": "none"}, "run_times": {"this_property": ["Our DFT code, r²SCAN single point with Bader charges (7 atoms, 720 k-points): 32 s on 4 vCPUs (AMD EPYC)."]}}